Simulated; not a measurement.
{"formula": "Hg3Se2Br2", "space_group": "C2/m", "property": "relaxed structure and ground state", "method": {"name": "revPBE", "program": "dft", "in_general": "The crystal is relaxed with density functional theory in a plane-wave PAW code, using revPBE, a GGA functional, with spin. DFT starts from a learned potential's guess (PET-MAD or PET-OMat) where that lies near the starting structure, and from the starting structure too where the guess goes far. A few collinear magnetic orders are tried wherever a moment survives, and the relaxation keeps the starting symmetry unless such an order lowers it. All this is at 0 K, for perfectly ordered crystals, without zero-point energy, spin–orbit coupling, a Hubbard U or long-range dispersion forces."}, "structure": {"cell": {"a": 20.367, "b": 10.177, "c": 10.244, "beta": 87.43}, "sites": [["Hg", "4e", 0.25, 0.25, 0], ["Hg", "4g", 0, 0.1924, 0], ["Hg", "4i", 0.2281, 0, 0.3241], ["Hg", "4i", 0.4917, 0, 0.7929], ["Hg", "8j", 0.1305, 0.2578, 0.7248], ["Se", "8j", -0.005, 0.2514, 0.2481], ["Se", "8j", 0.245, 0.2505, 0.2471], ["Br", "4i", 0.134, 0, 0.5195], ["Br", "4i", 0.1099, 0, 1.0005], ["Br", "4i", 0.355, 0, 0.4566], ["Br", "4i", 0.3841, 0, -0.0096]], "relaxed_in": "revPBE", "starting_structure": "a measured one from the Crystallography Open Database", "before_relaxation": {"space_group": "C2/m", "cell": {"a": 17.529, "b": 9.408, "c": 9.775, "beta": 90.49}, "sites": [["Hg", "4e", 0.25, 0.25, 0], ["Hg", "4g", 0, 0.2354, 0], ["Hg", "4i", 0.227, 0, 0.2855], ["Hg", "4i", 0.4751, 0, 0.7295], ["Hg", "8j", 0.124, 0.2236, 0.7012], ["Se", "8j", 0.0182, 0.2355, 0.2549], ["Se", "8j", 0.2347, 0.264, 0.254], ["Br", "4i", 0.1176, 0, 0.51], ["Br", "4i", 0.1259, 0, 0.9776], ["Br", "4i", 0.3757, 0, 0.4783], ["Br", "4i", 0.3769, 0, 0.025]]}}, "values": {"volume_Å3_per_atom": 37.88, "density_g_per_cm3": 5.76, "formation_energy_eV_per_atom": -0.289, "band_gap_eV": 1.78, "least_direct_gap_eV": 1.88, "magnetic_order": "none"}, "measured": ["The calculation began from the structure of COD 1532891 (Journal of Alloys and Compounds 365, 121, 2004)."], "notes_on_the_results": {"notes": ["Relaxed Hg₃Se₂Br₂: space group C2/m, 28 atoms in the primitive cell, 37.88 Å³ per atom, 5.76 g/cm³", "Neighbours: Hg1 has 2 Se at 2.53 Å (180° apart). Hg2 and Hg3 have 2 Se at 2.61 to 2.69 Å and 2 Br at 2.71 to 2.97 Å [HgSe₂Br₂, with angles of 92 to 153°]. Hg4 has 2 Se at 2.58 Å (158° apart) and 2 Br at 2.91 and 3.44 Å [HgSe₂Br₂, with angles of 92, 96, 101 and 158°; 1 more Br at 3.95 Å]. Hg5 has 2 Se at 2.56 and 2.57 Å (167° apart) and 2 Br at 3.09 and 3.36 Å [HgSe₂Br₂, with angles of 91 to 167°; 2 more Br at 3.82 to 3.86 Å]. Se1 and Se2 have 3 Hg at 2.53 to 2.69 Å. Br1 has 3 Hg (1 at 2.71 and 2 at 3.36 Å). Br2 has 2 Hg at 2.97 Å (82° apart). Br3 has 3 Hg (1 at 2.97 and 2 at 3.09 Å). Br4 has 2 Hg at 2.91 and 3.44 Å (84° apart). The shortest Hg–Hg distance is 3.79 Å.", "The strongest bonds, judged by their lengths, form layers, and the shortest contact between those is Hg–Br at 3.36 Å.", "DFT ends in this structure from a learned potential's guess, which lay near the starting structure.", "Formation energy: −0.289 eV per atom, from fcc Hg (space group Fm-3m; revPBE puts this form 1 meV per atom lower than α-Hg), trigonal Se (space group P3_121) and solid Br₂ (space group Cmce).", "Magnetism: no moments survive from a start with parallel spins.", "Band gap (revPBE): 1.78 eV, indirect, from a point near k = (1, 0.33, 0) to Γ. The least direct gap is 1.88 eV, at Γ. Here k is in the reciprocal axes of the conventional cell."]}, "run_times": {"this_calculation": ["revPBE single point (28 atoms, 18 k-points, spin-polarised): 25 s on 16 vCPUs (Intel Xeon).", "revPBE relaxation, 3 runs (28 atoms): from 8 s (15 k-points, 2 steps) to 66 s (18 k-points, 16 steps) on 16 vCPUs (AMD EPYC), summing to 87 s.", "revPBE single point with band energies, 2 runs (28 atoms, 15 k-points): 25 s (bands at 47 k-points) and 26 s (bands at 28 k-points) on 16 vCPUs.", "Together these used 43 vCPU-minutes."]}}